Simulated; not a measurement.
{"series": "Core levels after a step on several surfaces: first GaMe₃ binds at X–H and loses Me as CH₄; and in this step O₃ enters the grafted atom's bond to Me", "what_changes": "the surface", "about": "These values are gathered from the members' own records, and the series may have further members that aren't given here. A pair of members is compared in the methods that have both. The methods disagree on it if two put it in opposite orders, each by more than any stated margin, and it's otherwise too close to tell if one is within that margin. Signs are counted likewise. A percentage is null where the mean size is within the margin. Agreement between methods doesn't show that they're right.", "quantities": [{"quantity": "Ga 2p3/2 binding energy from the clean face's vacuum level, in eV", "methods_and_checks": ["Plane-wave PAW DFT in VASP 6.6.1, as the difference of total energies with and without a core hole, corrected on a surface for the hole's periodic images. Each functional takes the same structure, which r²SCAN+rVV10 in our DFT code relaxed, mostly from a learned potential's proposal. Each element's binding energies are tied to one measured line, so the functionals' agreement on their size shows little, and it's their changes between members that test them. The runs have a frozen core, and on our test molecules r²SCAN's 2p shifts of Al, Si, P and S were on average 6 to 7% larger than all-electron PySCF's, by up to 0.6 eV, and some metals' were off by as large a share or more. A small shift whose initial- and final-state parts nearly cancel can be off by a larger one. A member with unlike atoms of an element gives the sort that its note names. Unless the quantity names an element, that atom can be of another element from one member to the next, as the one that binds comes first. Outside metals each face has its own zero, its vacuum level, so a change of binding energy between faces includes that of their potentials, and spectra wouldn't show it as it stands. Members can differ in their site and coverage, and their own records have the known errors."], "members": [{"member": "hydroxylated β-Ga₂O₃(010), with 5.8 terminal OH and 5.8 bridging OH per nm²", "note": "2p3/2 of Ga in C2H6GaO3, bonded to O and C, and to 2 O of the surface; its sort is unchecked against measurements", "r²SCAN": 1122.96, "HSE06": 1123.1, "PBEsol": 1122.73}, {"member": "α-cristobalite SiO₂(101) with 4.9 single silanols per nm²", "note": "2p3/2 of Ga in C2H6GaO3, bonded to O and C, and to 2 O of the surface; its sort is unchecked against measurements", "r²SCAN": 1123.49, "HSE06": 1123.6, "PBEsol": 1123.31}], "agreement": {"margin": 0.1, "all methods": {"on_each_member's_sign": {"agree": 2, "disagree": 0}, "on_each_pair's_order": {"agree": 1, "disagree": 0}}, "HSE06 against r²SCAN": {"on_each_member's_sign": {"agree": 2, "disagree": 0}, "on_each_pair's_order": {"agree": 1, "disagree": 0}, "mean_difference": 0.125, "mean_absolute_difference_as_percent_of_the_mean_size": 0.0, "mean_absolute_difference_in_changes_between_members_as_percent_of_their_mean_size": 5.7}, "PBEsol against r²SCAN": {"on_each_member's_sign": {"agree": 2, "disagree": 0}, "on_each_pair's_order": {"agree": 1, "disagree": 0}, "mean_difference": -0.205, "mean_absolute_difference_as_percent_of_the_mean_size": 0.0, "mean_absolute_difference_in_changes_between_members_as_percent_of_their_mean_size": 9.4}}}, {"quantity": "O 1s binding energy from the clean face's vacuum level, in eV", "methods_and_checks": ["Plane-wave PAW DFT in VASP 6.6.1, as the difference of total energies with and without a core hole, corrected on a surface for the hole's periodic images. Each functional takes the same structure, which r²SCAN+rVV10 in our DFT code relaxed, mostly from a learned potential's proposal. Each element's binding energies are tied to one measured line, so the functionals' agreement on their size shows little, and it's their changes between members that test them. The runs have a frozen core, and on our test molecules r²SCAN's 2p shifts of Al, Si, P and S were on average 6 to 7% larger than all-electron PySCF's, by up to 0.6 eV, and some metals' were off by as large a share or more. A small shift whose initial- and final-state parts nearly cancel can be off by a larger one. A member with unlike atoms of an element gives the sort that its note names. Unless the quantity names an element, that atom can be of another element from one member to the next, as the one that binds comes first. Outside metals each face has its own zero, its vacuum level, so a change of binding energy between faces includes that of their potentials, and spectra wouldn't show it as it stands. Members can differ in their site and coverage, and their own records have the known errors."], "members": [{"member": "hydroxylated β-Ga₂O₃(010), with 5.8 terminal OH and 5.8 bridging OH per nm²", "note": "1s of O in C2H6GaO3, bonded to O and Ga, and to Ga of the surface; its sort is unchecked against measurements", "r²SCAN": 537.41, "HSE06": 537.58, "PBEsol": 537.37}, {"member": "α-cristobalite SiO₂(101) with 4.9 single silanols per nm²", "note": "1s of O in C2H6GaO3, bonded to O and Ga; its sort is unchecked against measurements", "r²SCAN": 537.77, "HSE06": 537.87, "PBEsol": 537.83}], "agreement": {"margin": 0.1, "all methods": {"on_each_member's_sign": {"agree": 2, "disagree": 0}, "on_each_pair's_order": {"agree": 1, "disagree": 0}}, "HSE06 against r²SCAN": {"on_each_member's_sign": {"agree": 2, "disagree": 0}, "on_each_pair's_order": {"agree": 1, "disagree": 0}, "mean_difference": 0.135, "mean_absolute_difference_as_percent_of_the_mean_size": 0.0, "mean_absolute_difference_in_changes_between_members_as_percent_of_their_mean_size": 19.4}, "PBEsol against r²SCAN": {"on_each_member's_sign": {"agree": 2, "disagree": 0}, "on_each_pair's_order": {"agree": 1, "disagree": 0}, "mean_difference": 0.01, "mean_absolute_difference_as_percent_of_the_mean_size": 0.0, "mean_absolute_difference_in_changes_between_members_as_percent_of_their_mean_size": 27.8}}}, {"quantity": "C 1s binding energy from the clean face's vacuum level, in eV", "methods_and_checks": ["Plane-wave PAW DFT in VASP 6.6.1, as the difference of total energies with and without a core hole, corrected on a surface for the hole's periodic images. Each functional takes the same structure, which r²SCAN+rVV10 in our DFT code relaxed, mostly from a learned potential's proposal. Each element's binding energies are tied to one measured line, so the functionals' agreement on their size shows little, and it's their changes between members that test them. The runs have a frozen core, and on our test molecules r²SCAN's 2p shifts of Al, Si, P and S were on average 6 to 7% larger than all-electron PySCF's, by up to 0.6 eV, and some metals' were off by as large a share or more. A small shift whose initial- and final-state parts nearly cancel can be off by a larger one. A member with unlike atoms of an element gives the sort that its note names. Unless the quantity names an element, that atom can be of another element from one member to the next, as the one that binds comes first. Outside metals each face has its own zero, its vacuum level, so a change of binding energy between faces includes that of their potentials, and spectra wouldn't show it as it stands. Members can differ in their site and coverage, and their own records have the known errors."], "members": [{"member": "hydroxylated β-Ga₂O₃(010), with 5.8 terminal OH and 5.8 bridging OH per nm²", "note": "1s of C in C2H6GaO3, bonded to 3 H and Ga; its sort is unchecked against measurements", "r²SCAN": 289.49, "HSE06": 289.55, "PBEsol": 289.51}, {"member": "α-cristobalite SiO₂(101) with 4.9 single silanols per nm²", "note": "1s of C in C2H6GaO3, bonded to 3 H and O; its sort is unchecked against measurements", "r²SCAN": 291.53, "HSE06": 291.58, "PBEsol": 291.44}], "agreement": {"margin": 0.1, "all methods": {"on_each_member's_sign": {"agree": 2, "disagree": 0}, "on_each_pair's_order": {"agree": 1, "disagree": 0}}, "HSE06 against r²SCAN": {"on_each_member's_sign": {"agree": 2, "disagree": 0}, "on_each_pair's_order": {"agree": 1, "disagree": 0}, "mean_difference": 0.055, "mean_absolute_difference_as_percent_of_the_mean_size": 0.0, "mean_absolute_difference_in_changes_between_members_as_percent_of_their_mean_size": 0.5}, "PBEsol against r²SCAN": {"on_each_member's_sign": {"agree": 2, "disagree": 0}, "on_each_pair's_order": {"agree": 1, "disagree": 0}, "mean_difference": -0.035, "mean_absolute_difference_as_percent_of_the_mean_size": 0.0, "mean_absolute_difference_in_changes_between_members_as_percent_of_their_mean_size": 5.4}}}, {"quantity": "shift from the substrate's own line, of a surface atom that the species has changed, in eV", "methods_and_checks": ["Plane-wave PAW DFT in VASP 6.6.1, as the difference of total energies with and without a core hole, corrected on a surface for the hole's periodic images. Each functional takes the same structure, which r²SCAN+rVV10 in our DFT code relaxed, mostly from a learned potential's proposal. Each element's binding energies are tied to one measured line, so the functionals' agreement on their size shows little, and it's their changes between members that test them. The runs have a frozen core, and on our test molecules r²SCAN's 2p shifts of Al, Si, P and S were on average 6 to 7% larger than all-electron PySCF's, by up to 0.6 eV, and some metals' were off by as large a share or more. A small shift whose initial- and final-state parts nearly cancel can be off by a larger one. A member with unlike atoms of an element gives the sort that its note names. Unless the quantity names an element, that atom can be of another element from one member to the next, as the one that binds comes first. Outside metals each face has its own zero, its vacuum level, so a change of binding energy between faces includes that of their potentials, and spectra wouldn't show it as it stands. Members can differ in their site and coverage, and their own records have the known errors."], "members": [{"member": "hydroxylated β-Ga₂O₃(010), with 5.8 terminal OH and 5.8 bridging OH per nm²", "note": "1s of surface O bonded to 2 Ga, and to Ga of the species; its sort is unchecked against measurements", "r²SCAN": 0.44, "HSE06": 0.46, "PBEsol": 0.44}, {"member": "α-cristobalite SiO₂(101) with 4.9 single silanols per nm²", "note": "1s of surface O bonded to Si, and to Ga of the species; its sort is unchecked against measurements", "r²SCAN": -1.36, "HSE06": -1.35, "PBEsol": -1.29}], "agreement": {"margin": 0.1, "all methods": {"on_each_member's_sign": {"agree": 2, "disagree": 0}, "on_each_pair's_order": {"agree": 1, "disagree": 0}}, "HSE06 against r²SCAN": {"on_each_member's_sign": {"agree": 2, "disagree": 0}, "on_each_pair's_order": {"agree": 1, "disagree": 0}, "mean_difference": 0.015, "mean_absolute_difference_as_percent_of_the_mean_size": 1.7, "mean_absolute_difference_in_changes_between_members_as_percent_of_their_mean_size": 0.6}, "PBEsol against r²SCAN": {"on_each_member's_sign": {"agree": 2, "disagree": 0}, "on_each_pair's_order": {"agree": 1, "disagree": 0}, "mean_difference": 0.035, "mean_absolute_difference_as_percent_of_the_mean_size": 3.9, "mean_absolute_difference_in_changes_between_members_as_percent_of_their_mean_size": 3.9}}}]}